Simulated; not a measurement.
{"formula": "CeSn3", "space_group": "Pm-3m", "property": "relaxed structure and ground state", "method": {"name": "revPBE", "program": "dft", "in_general": "The crystal is relaxed with density functional theory in a plane-wave PAW code, using revPBE, a GGA functional, with spin. DFT starts from a learned potential's guess (PET-MAD or PET-OMat) where that lies near the starting structure, and from the starting structure too where the guess goes far. A few collinear magnetic orders are tried wherever a moment survives, and the relaxation keeps the starting symmetry unless such an order lowers it. All this is at 0 K, for perfectly ordered crystals, without zero-point energy, spin–orbit coupling, a Hubbard U or long-range dispersion forces."}, "notes": ["Ce's 4f electrons are in the valence. Functionals often place such levels poorly, and we haven't tested revPBE on them."], "structure": {"cell": {"a": 4.756}, "sites": [["Ce", "1a", 0, 0, 0], ["Sn", "3c", 0, 0.5, 0.5]], "relaxed_in": "revPBE", "starting_structure": "a measured one from the Crystallography Open Database", "before_relaxation": {"space_group": "Pm-3m", "cell": {"a": 4.711}, "sites": [["Ce", "1a", 0, 0, 0], ["Sn", "3c", 0, 0.5, 0.5]]}}, "values": {"volume_Å3_per_atom": 26.9, "density_g_per_cm3": 7.66, "formation_energy_eV_per_atom": -0.518, "band_gap_eV": 0.0, "magnetic_order": "antiferromagnetic", "net_spin_moment_μB_per_formula_unit": 0.0, "largest_atomic_spin_moment_μB": 0.75}, "measured": ["Measured at an unlisted temperature: a = 4.711 Å (Wyckoff, The Structure of Crystals, supplement to the second edition, 1935; COD 5910151). Cells that old were often given in kX units, and so may be 0.2% too short. The relaxed volume is 2.9% larger."], "notes_on_the_results": {"notes": ["Relaxed CeSn₃: space group Pm-3m, 4 atoms in the primitive cell, 26.90 Å³ per atom, 7.66 g/cm³", "Neighbours: Ce has 12 Sn at 3.36 Å [cuboctahedron]. Sn has 4 Ce at 3.36 Å and 8 Sn at 3.36 Å [cuboctahedron].", "Formation energy: −0.518 eV per atom, from fcc Ce (space group Fm-3m) and grey Sn (space group Fd-3m).", "Magnetism: antiferromagnetic, with no net moment. Spins are opposed in all of the Ce–Ce pairs at 4.76 Å and in none at 6.73 Å. The spins form alternating (111) layers, 2.7 Å apart. The moments within atomic spheres, whose radii are about 0.4 of each atom's shortest bond and so grow with it, are Ce ±0.75 μB. A first search missed these moments, which only some starts reach. DFT often gives such a metal moments that the real one lacks, so these may not be real.", "This is the lowest state found from five collinear starts. On the structure relaxed from parallel spins, rougher runs with fewer k-points give the states these energies in meV per Ce, by the share of Ce–Ce pairs that are opposed: this order (all at 4.76 Å), −21; parallel, −18.6; 2/3 at 4.76 Å, −15.0; 1/3 at 4.76 Å (0.5 μB on Ce), −3.5; no moments, 0. With the full k-points, and relaxed only where that promised a gain, this state lies 12.3 meV per Ce below parallel spins. Relaxing this order promised next to no gain, so its structure is the one to which the parallel start relaxed.", "Band gap (revPBE): none, so it is a metal. The density of states at the Fermi level, averaged over about 0.1 eV, is 1.13 per eV per atom."]}, "run_times": {"this_calculation": ["revPBE single point, 9 runs: from 4 s (4 atoms, 500 k-points, light settings) to 2.2 min (8 atoms, 1,024 k-points, spin-polarised) on 4 vCPUs (Intel Xeon), summing to 7.9 min.", "revPBE single point, 3 runs (spin-polarised): from 14 s (8 atoms, 216 k-points, light settings) to 37 s (8 atoms, 6×6×6 k-mesh, light settings) on 16 vCPUs (AMD EPYC), summing to 72 s.", "revPBE relaxation, 2 runs (4 atoms): 20 s (500 k-points, 5 steps) and 48 s (2,048 k-points, 4 steps) on 4 vCPUs (Intel Xeon).", "revPBE relaxation, 2 runs (4 atoms, 2,048 k-points, spin-polarised, 4 steps): 37 to 52 s each on 16 vCPUs.", "revPBE single point with band energies (8 atoms, 1,024 k-points, bands at 45 k-points, spin-polarised): 2.5 min on 4 vCPUs (Intel Xeon).", "Together these used 89 vCPU-minutes."]}}